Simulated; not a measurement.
{"formula": "Sr3(AsO4)2", "space_group": "R-3m", "property": "Seebeck coefficient against doping and temperature", "of": {"carriers": "electrons"}, "method": {"name": "Boltzmann equation at a constant relaxation time, on r²SCAN's bands with spin–orbit coupling", "program": "The DFT code and BoltzTraP2 26.3.1", "known_error": "In our only tests with gaps over 1 eV in r²SCAN, on three oxides and TiCoSb, whose gaps reach 2.2 eV, it fell short of all 14 measured coefficients, typically by a third."}, "notes": ["BoltzTraP2 interpolated the bands from 98 k-points that symmetry leaves distinct, and misses further points near the edges by about 1 meV.", "Each mass is that of one parabolic band with as many electrons and the same conductivity or Seebeck coefficient.", "The values without an axis are for grains of all orientations side by side.", "While one sign of carrier conducts, the coefficient depends on how the relaxation time changes with energy, and not on its length. The second set of values has scattering in proportion to the density of states, which in doped crystals missed measurements by more, nearly always falling short, and sometimes had the wrong sign.", "The highest power factor is sought among the dopings of 10¹⁷ to 10²¹ per cm³ that give the coefficient the carriers' own sign, and leave the Fermi level within 0.5 eV of the gap.", "Doping only moves the Fermi level in the static crystal's bands, which is crude at 10²¹ per cm³. Phonon drag and polarons are left out, and whether the crystal can be so doped or so heated isn't calculated.", "The remaining notes are on the crystal's structure and ground state.", "The gap in r²SCAN is typically 20 to 30% too narrow, by our tests."], "caution": "Some of these results are doubtful; see the notes after them.", "values": {"net_doping_per_cm3": [1e+18, 1e+19, 1e+20, 1e+21], "seebeck_coefficient_microvolt_per_K": {"300 K": [-384, -195, -59, null], "600 K": [-474, -279, -111, null], "900 K": [-528, -331, -151, null]}, "seebeck_coefficient_with_scattering_by_density_of_states_microvolt_per_K": {"300 K": [-334, -152, -36, null], "600 K": [-424, -231, -73, null], "900 K": [-476, -280, -106, null]}, "seebeck_coefficient_by_axis_microvolt_per_K": {"a": {"300 K": [-384, -195, -60, null], "600 K": [-474, -279, -111, null], "900 K": [-528, -332, -151, null]}, "c": {"300 K": [-383, -195, -59, null], "600 K": [-474, -279, -110, null], "900 K": [-528, -331, -151, null]}}, "conductivity_over_relaxation_time_1e18_per_ohm_m_s": {"300 K": [0.065, 0.64, 6.0, null], "600 K": [0.062, 0.62, 5.9, null], "900 K": [0.06, 0.6, 5.7, null]}, "conductivity_over_relaxation_time_by_axis_1e18_per_ohm_m_s": {"a": {"300 K": [0.065, 0.64, 6.1, null], "600 K": [0.063, 0.62, 5.9, null], "900 K": [0.06, 0.6, 5.8, null]}, "c": {"300 K": [0.065, 0.64, 6.0, null], "600 K": [0.062, 0.62, 5.9, null], "900 K": [0.06, 0.6, 5.7, null]}}, "fermi_level_above_the_conduction_band_bottom_eV": {"300 K": [-0.05, 0.02, 0.17, null], "600 K": [-0.15, -0.03, 0.16, null], "900 K": [-0.28, -0.1, 0.14, null]}, "conductivity_mass_in_electron_masses": {"300 K": [0.43, 0.44, 0.47, null], "600 K": [0.45, 0.45, 0.48, null], "900 K": [0.47, 0.47, 0.49, null]}, "seebeck_mass_in_electron_masses": {"300 K": [0.42, 0.43, 0.44, null], "600 K": [0.43, 0.43, 0.44, null], "900 K": [0.44, 0.44, 0.44, null]}, "highest_power_factor_over_relaxation_time_1e10_W_per_m_K2_s": {"300 K": 2.7, "600 K": 7.4, "900 K": 13}, "doping_at_that_power_factor_per_cm3": {"300 K": 3e+19, "600 K": 7e+19, "900 K": 1e+20}, "seebeck_coefficient_at_that_power_factor_microvolt_per_K": {"300 K": -130, "600 K": -134, "900 K": -138}, "gap_of_these_bands_eV": 5.02}, "structure": {"cell": {"a": 5.588, "c": 20.064}, "sites": [["Sr", "3a", 0, 0, 0], ["Sr", "6c", 0, 0, 0.2033], ["As", "6c", 0, 0, 0.4062], ["O", "6c", 0, 0, 0.3226], ["O", "18h", 0.1649, 0.8351, 0.5656]], "relaxed_in": "r²SCAN", "starting_structure": "a calculated one from the Materials Project"}, "ground_state": {"method": "r²SCAN", "program": "dft", "energy_above_hull_meV_per_atom": 0, "magnetic_order": "none"}, "notes_on_the_results": {"notes": ["The bands have a gap of 5.02 eV, against a gap of 5.03 eV without spin–orbit coupling.", "Within 0.3 eV of their bottom, the conduction bands have minima at Γ (one valley).", "A null Seebeck coefficient at one doping is where the Fermi level would lie over 0.5 eV beyond the gap, which wasn't calculated.", "The remaining notes are on the crystal's structure and ground state.", "Learned potentials relaxed some other structures of this formula and put them higher, and DFT didn't calculate them, so one may still be lower."]}, "run_times": {"this_property": ["r²SCAN+SOC single point with band energies, 3 runs (13 atoms, 4×4×4 k-mesh): from 8 s (bands at 32 k-points) to 16 s (bands at 80 k-points) on 16 vCPUs (AMD EPYC), summing to 33 s.", "BoltzTraP2, band interpolation and Boltzmann transport (13 atoms, 12 bands, 98 irreducible k-points): 6 s on 4 vCPUs (AMD EPYC).", "BoltzTraP2, band interpolation and search for valleys (13 atoms, 12 bands, 98 irreducible k-points): 3 s on 4 vCPUs (AMD EPYC).", "Together these used 9.4 vCPU-minutes."]}}